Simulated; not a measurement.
{"formula": "RbBr", "space_group": "Fm-3m", "property": "the elastic constants, and the bulk, shear and Young's moduli", "method": {"name": "small strains, starting from the crystal as relaxed in optB88-vdW", "program": "VASP 6.6.1", "run_in": "optB88-vdW", "as_run": ["VASP strained the relaxed crystal, in optB88-vdW."], "in_general": "The cell is strained slightly along each independent direction, its atoms are relaxed, and the elastic constants are read from the stresses, in the ground state's own method and magnetic order. The moduli are Hill's means for a dense polycrystal at 0 K. They say how a perfect crystal gives at first, and nothing of when it yields or breaks. Our DFT code, VASP or ABINIT gives the forces and stresses, and our own scripts fit the constants to them. Outside our DFT code they also relax the atoms, and they correct VASP's stress for its cutoff."}, "notes": ["VASP strained the relaxed crystal, in optB88-vdW."], "caution": "Some of these results are doubtful; see the notes after them.", "structure": {"cell": {"a": 6.863}, "sites": [["Rb", "4a", 0, 0, 0], ["Br", "4b", 0.5, 0.5, 0.5]], "relaxed_in": "optB88-vdW", "starting_structure": "a measured one from the Crystallography Open Database"}, "values": {"bulk_modulus_in_GPa": 15, "shear_modulus_in_GPa": 7, "Young's_modulus_in_GPa": 19}, "notes_on_the_results": {"notes": ["Elastic constants in GPa (atoms relaxed under strains of about 1%): C₁₁ = 39.8, C₁₂ = 3.3, C₄₄ = 3.5.", "A polycrystal, by Hill's mean: bulk modulus 15.5 GPa, shear modulus 7.3 GPa, Young's modulus 18.9 GPa, Poisson's ratio 0.30. The crystal is so anisotropic that the mean is only a rough guide, since Reuss's and Voigt's bounds put the shear modulus between 5.1 and 9.4 GPa."]}, "run_times": {"this_calculation": ["The learned potential PET-OMat, finite-difference Hessian to precondition DFT's relaxation, 2 runs (2 atoms): 1 s each on 4 vCPUs (AMD EPYC).", "VASP, optB88-vdW relaxation in a fixed cell for the elastic constants, 2 runs (2 atoms, 6×6×6 k-mesh, 1 step): 18 to 27 s each on 16 vCPUs (AMD EPYC).", "Together these used 12 vCPU-minutes."]}}